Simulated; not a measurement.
{"formula": "HoPt2", "space_group": "Fd-3m", "property": "surface energy and work function", "of": {"face": "(1 1 1)", "terminations": ["half a plane of Ho, with Pt at 0.55 Å beneath it as cut", "half a plane of Ho, with 3 Pt at 1.65 Å beneath it as cut"]}, "method": {"name": "r²SCAN on a slab", "program": "our DFT code", "known_error": "In our r²SCAN tests, work functions were 0.2 eV too low on average and up to 0.7 (37 faces of 16 crystals), and five elements' mean surface energies within 21% of measurement; compounds' are untested."}, "notes": ["The surface stress is rough: in our test on one face of a metal, it went from 0.8 to 1.9 N/m with the mesh and the thickness.", "The cut leaves half of one plane on each side, and a face that ends in a whole plane can have very different values.", "The cut breaks 35.9 Ho–Pt (3.16 Å), 12.0 Pt–Pt (2.69 Å) and 8.0 Ho–Ho (3.30 Å) bonds per nm², for the two new faces together.", "The slab's two sides differ, so its energy and stress are their means, and any pair of numbers is in the order of the terminations.", "The slab is bare and stoichiometric. A learned potential (PET-OMat) chose its cut and starting positions, from which r²SCAN relaxed it, with its middle held. A reconstruction may have been missed, and no other thickness was tried.", "The values leave out spin–orbit coupling.", "The remaining notes are on the crystal's structure and ground state.", "A real form can lie above another if it is made at high pressure or temperature. DFT can also misrank two forms, as r²SCAN puts rutile above anatase, and hcp Co above bcc.", "Ho is calculated as trivalent, with its 4f electrons held in the core, so their moment and levels are left out. Its PAW file is pslibrary's, regenerated with an added f projector that was set by agreement with VASP.", "The ground state's values with spin–orbit coupling are our DFT code's without it, plus the changes that VASP finds in r²SCAN, since our DFT code can't add it with our PAW files that hold 4f electrons in the core."], "caution": "Some of these results are doubtful; see the notes after them.", "structure": {"origin_choice": 2, "cell": {"a": 7.614}, "sites": [["Ho", "8a", 0.125, 0.125, 0.125], ["Pt", "16d", 0.5, 0.5, 0.5]], "relaxed_in": "r²SCAN", "starting_structure": "a measured one from the Crystallography Open Database", "slab": {"atoms": 48, "thickness_A": 17.6, "surface_cell": {"a": 5.38, "b": 9.32, "gamma": 90.0}}}, "values": {"mean_surface_energy_J_per_m2": 1.66, "work_function_eV": [3.92, 3.24], "mean_tensile_surface_stress_averaged_over_directions_N_per_m": 0.3, "outer_atoms_move_out_from_slab_middle_A": [{"Ho": -0.33}, {"Ho": -0.26}]}, "ground_state": {"method": "r²SCAN", "program": "our DFT code", "energy_above_hull_meV_per_atom": 61, "magnetic_order_without_4f_moments": "none"}, "notes_on_the_results": {"notes": ["Relaxing moves Pt atoms by up to 1.4 Å, so the values are of a face that has rearranged, and may no longer end as it was cut.", "Another cut of this face gives 1.76 J/m², as the mean of its two sides.", "Another cut of this face gives 1.77 J/m².", "The remaining notes are on the crystal's structure and ground state.", "The crystal lies 61 meV per atom above another structure of this formula, one built by analogy in space group Cmcm."]}, "run_times": {"this_property": ["The learned potential PET-OMat, first guess at the structure, which DFT may not use (6 atoms): 6 s on 4 vCPUs (AMD EPYC).", "The learned potential PET-OMat, screening and relaxations of candidate slabs, 3 runs (at most 112 atoms): from 64 s (1 face) to 4.8 min (7 faces) on 16 vCPUs, summing to 7.8 min.", "Our DFT code, r²SCAN relaxation in a fixed cell, 6 runs (cell with vacuum): from 32 s (24 atoms, 49 k-points, 5 steps) to 4.9 min (48 atoms, 28 k-points, 9 steps) on 16 vCPUs (Intel Xeon), summing to 11 min.", "Our DFT code, r²SCAN single point, 8 runs: from 33 s (12 atoms, 1,152 k-points) to 4.7 min (48 atoms, 66 k-points, cell with vacuum) on 16 vCPUs (Intel Xeon), summing to 14 min.", "Our DFT code, r²SCAN single point, 2 runs (6 atoms): 62 s (1,815 k-points) and 3.7 min (2,200 k-points) on 4 vCPUs (Intel Xeon).", "Together these used 9.1 vCPU-hours.", "These runs were for 6 cuts of its faces together."]}}